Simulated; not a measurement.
{"formula": "AuInO2", "space_group": "R-3m", "property": "lattice thermal conductivity", "of": {"temperature_K": 300}, "method": {"name": "the phonons' Boltzmann equation with three-phonon, four-phonon and isotope scattering, and wave-like tunnelling between branches, on forces from r²SCAN", "program": "The DFT code, phono3py 4.13 and FourPhonon 1.3, with our own scripts for the force constants", "known_error": "In our test of r²SCAN near 300 K on 44 crystals that are bonded in three dimensions, it lay typically 13% above single crystals' measured values and 50% above polycrystals', and one in ten was off by a factor of 2."}, "notes": ["The conductivity is a mean over directions, for the perfect lattice as it is at 0 K, whether or not that survives to this temperature.", "The force constants were fitted to the forces in 108 randomly displaced supercells, without the long-range forces of Born charges, for which the crystal's gap in r²SCAN is too narrow.", "The strongest bonds set the cubic forces' share, which says little of a loosely held atom.", "The carriers' medians are weighted by the heat that each mode carries, and that of the free path needn't be the product of the other two. These medians follow whichever modes still carry the heat, so more scattering can raise them.", "Branches are counted from the lowest at each wavevector.", "The phonons' mesh has 3,969 wavevectors, and a listed mode's share of the heat is that of all its equivalent wavevectors together. The modes nearest Γ also stand for the longer waves that the mesh misses, so their shares, and those of the lowest frequencies, depend on the mesh.", "The grains' walls are taken to scatter every phonon. The values by axis within one grain include tunnelling.", "The crystal is taken as perfectly ordered, and any mixing of its elements on one kind of site, as in a solid solution, would usually lower the conductivity, and greatly if their masses differ widely.", "Wavevectors q are in the reciprocal axes of the conventional cell.", "The values leave out spin–orbit coupling.", "The remaining notes are on the crystal's structure and ground state.", "The gap of an oxide of Zn, Cd, In or tetravalent Sn in r²SCAN is often half the real one."], "caution": "Some of these results are doubtful; see the notes after them.", "values": {"conductivity_W_per_m_K": 26, "conductivity_by_axis_W_per_m_K": {"a": 21, "b": 21, "c": 36}, "isotopically_pure_conductivity_W_per_m_K": 26, "conductivity_in_100_nm_grains_W_per_m_K": 13, "conductivity_by_axis_within_one_100_nm_grain_W_per_m_K": {"a": 11, "b": 11, "c": 17}, "frequency_below_which_heat_is_carried_in_100_nm_grains_cm-1": {"50%": 95, "90%": 201}, "percent_of_heat_by_the_lowest_three_branches_in_100_nm_grains": 53, "lattice_thermal_diffusivity_mm2_per_s": 11, "isochoric_heat_capacity_MJ_per_m3_K": 2.3, "heat_carriers": {"median_free_path_nm": 87, "median_speed_km_per_s": 2.3, "median_lifetime_ps": 35, "percent_of_heat_capacity_that_carries_half_the_heat": 2.7}, "frequency_below_which_heat_is_carried_cm-1": {"50%": 70, "90%": 161}, "percent_of_heat_by_frequency_cm-1": {"0 to 25": 17, "25 to 50": 26, "50 to 75": 11, "75 to 100": 18, "100 to 125": 9, "125 to 150": 6, "150 to 175": 5, "175 to 200": 2, "200 to 225": 2, "over 225": 4}, "percent_of_heat_by_branch": {"1": 22, "2": 18, "3": 30, "4": 9, "5": 14, "6": 4, "7 to 12": 3}, "modes_that_carry_the_most_heat": [{"branch": 3, "at": "q = (1/21, 0, 0)", "equivalent_wavevectors": 6, "frequency_cm-1": 24, "speed_km_per_s": 4.0, "lifetime_ps": 200, "percent_of_heat": 2.2}, {"branch": 1, "at": "q = (1/21, 0, 0)", "equivalent_wavevectors": 6, "frequency_cm-1": 6, "speed_km_per_s": 1.2, "lifetime_ps": 1600, "percent_of_heat": 1.7}, {"branch": 2, "at": "q = (1/21, 0, 1/3)", "equivalent_wavevectors": 6, "frequency_cm-1": 21, "speed_km_per_s": 2.6, "lifetime_ps": 340, "percent_of_heat": 1.5}, {"branch": 2, "at": "q = (1/21, 1/21, 1/3)", "equivalent_wavevectors": 12, "frequency_cm-1": 27, "speed_km_per_s": 2.6, "lifetime_ps": 200, "percent_of_heat": 1.4}, {"branch": 2, "at": "q = (0, 1/21, 1/3)", "equivalent_wavevectors": 6, "frequency_cm-1": 21, "speed_km_per_s": 2.6, "lifetime_ps": 260, "percent_of_heat": 1.2}, {"branch": 2, "at": "q = (1/21, 0, 0)", "equivalent_wavevectors": 6, "frequency_cm-1": 12, "speed_km_per_s": 2.2, "lifetime_ps": 340, "percent_of_heat": 1.2}, {"branch": 1, "at": "q = (0, 1/21, 1/3)", "equivalent_wavevectors": 6, "frequency_cm-1": 16, "speed_km_per_s": 2.1, "lifetime_ps": 400, "percent_of_heat": 1.2}, {"branch": 2, "at": "q = (0, 0, 1/3)", "equivalent_wavevectors": 2, "frequency_cm-1": 9, "speed_km_per_s": 1.6, "lifetime_ps": 1400, "percent_of_heat": 1.0}], "heat_capacity_weighted_anharmonic_linewidth_percent_of_frequency": 1.1, "cubic_forces_at_classical_thermal_displacements_percent_of_harmonic": 19, "four_phonon_percent_of_heat_carrying_phonons_scattering": 15, "tunnelling_percent_of_conductivity": 0}, "structure": {"cell": {"a": 3.32, "c": 18.549}, "sites": [["Au", "3a", 0, 0, 0], ["In", "3b", 0, 0, 0.5], ["O", "6c", 0, 0, 0.1105]], "relaxed_in": "r²SCAN", "starting_structure": "a calculated one from the Open Quantum Materials Database"}, "ground_state": {"method": "r²SCAN", "program": "dft", "energy_above_hull_meV_per_atom": 26, "magnetic_order": "none"}, "notes_on_the_results": {"notes": ["The conductivity would be 26% higher without four-phonon scattering, and 1% lower in the relaxation-time approximation.", "Our own correction for the longest sound waves, which phono3py's mesh samples poorly, gives 7% of the conductivity.", "By the fitted force constants, the lowest optical mode at Γ is 97 cm⁻¹, moving the atoms mostly perpendicular to c, with 51% of its kinetic energy on In and 42% on Au; and the lowest mode of the waves that double the cell, at q = (0, 0, 3/2), is 38 cm⁻¹, moving the atoms mostly perpendicular to c, with 80% of its kinetic energy on In and 20% on O. Under 40 cm⁻¹ the fit can be off by tens of cm⁻¹, and can hide a weak instability. A mode can be low because its atoms are heavy, so these shares needn't show which atom is held most loosely.", "A separate calculation of its harmonic spectrum, by frozen waves, found no imaginary mode at its own wavevectors."]}, "run_times": {"this_property": ["Drawing of randomly displaced supercells: 1 s on 4 vCPUs (AMD EPYC).", "r²SCAN single point, 98 runs: from 7 s (20 atoms, 60 k-points) to 40 s (32 atoms, 120 k-points) on 16 vCPUs (AMD EPYC), summing to 24 min.", "r²SCAN single point, 14 runs (16 atoms): from 19 s (4×4×4 k-mesh) to 24 s (80 k-points) on 4 vCPUs (AMD EPYC), summing to 5.1 min.", "phono3py and FourPhonon, phonon Boltzmann transport with three-phonon scattering and randomly sampled four-phonon processes, after a fit of force constants to given forces (4 atoms, 3,969 three-phonon q-points): 4.4 min on 16 vCPUs (AMD EPYC).", "Together these used 8.0 vCPU-hours."]}}